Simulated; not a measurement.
{"formula": "Sn2Se3", "space_group": "P-3m1", "property": "relaxed structure and formation energy", "method": {"name": "r²SCAN+rVV10", "program": "dft", "known_error": "On layered crystals in our tests, it missed measured formation enthalpies by 0.08 eV per atom and volumes by 1.9% on average. Its competing phases and elements may have used any of our builds. Put on one zero, their energies agreed within 0.13 meV per atom in nine of ten, but about one magnetic run in fifty ended in another state."}, "notes": ["A learned potential took the relaxation's first steps, and DFT finished it. No distortion of lower symmetry was looked for, except any that an order of spins or orbitals brings, so the crystal may be unstable against one.", "The values with spin–orbit coupling rest on a further run, with no atom moved. All the others leave it out.", "The hull is built from a list of measured and predicted phases of these elements, in the same method. Most of those were relaxed by a learned potential and then loosely by DFT, which in a few left the potential's cell as it was.", "The states at the Fermi level are averaged over about 0.1 eV.", "A label such as Se1 counts that element's sites, in the structure's order.", "The formation energy is relative to grey Sn and trigonal Se."], "structure": {"cell": {"a": 3.993, "c": 9.462}, "sites": [["Sn", "2d", "1/3", "2/3", 0.1905], ["Se", "1a", 0, 0, 0], ["Se", "2d", "1/3", "2/3", 0.653]], "relaxed_in": "r²SCAN+rVV10", "before_relaxation": {"source": "a calculated one from the Alexandria database", "space_group": "P-3m1", "cell": {"a": 4.034, "c": 9.78}, "sites": [["Sn", "2d", "1/3", "2/3", 0.1886], ["Se", "1a", 0, 0, 0], ["Se", "2d", "1/3", "2/3", 0.6573]]}}, "values": {"formation_energy_eV_per_atom": -0.433, "energy_above_hull_meV_per_atom": 24, "cohesive_energy_eV_per_atom": 3.44, "band_gap_eV": 0.0, "states_at_fermi_level_per_eV_per_atom": 0.32, "unenhanced_sommerfeld_coefficient_mJ_per_K2_per_mol_of_atoms": 0.76, "density_g_per_cm3": 6.03, "volume_Å3_per_atom": 26.13, "magnetic_order": "none", "formation_energy_with_spin_orbit_eV_per_atom": -0.427, "band_gap_with_spin_orbit_eV": 0.0, "states_at_fermi_level_with_spin_orbit_per_eV_per_atom": 0.32, "dimensions_of_bonding": 2, "is_polar": false, "nearest_neighbours_Å": {"Sn–Se": 2.74}, "neighbours": {"Sn": "6 Se (3 at 2.74 and 3 at 2.93 Å) [SnSe₆ octahedron, angles 86 to 94°]", "Se1": "6 Sn at 2.93 Å", "Se2": "3 Sn at 2.74 Å"}, "shortest_distances_of_other_pairs_Å": {"Sn–Sn": 3.99}, "lowest_mixture_of_other_formulas": [{"formula": "SnSe2", "space_group": "P-3m1", "share_of_atoms": 0.6, "formation_energy_eV_per_atom": -0.443, "structure_is_from": "the Materials Project"}, {"formula": "SnSe", "space_group": "Pnma", "share_of_atoms": 0.4, "formation_energy_eV_per_atom": -0.478, "structure_is_from": "the Materials Project"}], "energy_above_that_mixture_meV_per_atom": 24}, "notes_on_the_results": {"notes": ["Through its 6 Se, Sn shares edges with 9 Sn, and corners with 3 Sn (Sn–Se–Sn 180°).", "The strongest bonds, judged by their lengths, form layers, and the shortest contact between those is Se–Se at 3.70 Å.", "Another structure of this formula, one built by analogy with a form of Sn₂S₃, in space group Pnma, lies 19 meV per atom below the crystal. That structure has a formation energy of −0.452 eV per atom and 27.0 Å³ per atom, and is listed with 20 atoms in its primitive cell. On its own mesh of k-points, that structure's gap is 0.4 eV in r²SCAN+rVV10 (a full calculation, which looks between those k-points, may find it up to 1 eV narrower, or closed).", "No moments survive from a start with parallel spins."]}, "run_times": {"relaxation_and_ground_state": ["The learned potential PET-MAD, first guess at the structure, which DFT may not use (5 atoms): 12 s on 4 vCPUs (Intel Xeon).", "r²SCAN+rVV10 single point, 3 runs (5 atoms): from 5 s (243 k-points, light settings) to 12 s (72 k-points, spin-polarised) on 4 vCPUs (Intel Xeon), summing to 27 s.", "r²SCAN+rVV10 relaxation, 2 runs (5 atoms): 29 s (882 k-points, 6 steps) and 36 s (324 k-points, 7 steps) on 4 vCPUs (Intel Xeon).", "r²SCAN+rVV10 single point with band energies (5 atoms, 450 k-points, bands at 235 k-points): 12 s on 4 vCPUs (AMD EPYC 9R45).", "r²SCAN+rVV10 single point with density of states (5 atoms, 144 k-points, 1,152-point k-mesh for the density of states): 9 s on 4 vCPUs (Intel Xeon 6975P-C).", "r²SCAN+rVV10+SOC single point with density of states (5 atoms, 144 k-points, 1,152-point k-mesh for the density of states): 20 s on 16 vCPUs (Intel Xeon).", "Together these used 14 vCPU-minutes."]}}